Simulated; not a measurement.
{"formula": "BaZnMnTe3", "space_group": "Cmcm", "property": "relaxed structure and formation energy", "method": {"name": "r²SCAN+rVV10", "program": "dft"}, "notes": ["A learned potential took the relaxation's first steps, and DFT finished it. No distortion of lower symmetry was looked for, except any that an order of spins or orbitals brings, so the crystal may be unstable against one.", "The values with spin–orbit coupling rest on a further run, with no atom moved and the spins started along c. All the others leave it out.", "The hull is built from a list of measured and predicted phases of these elements, in the same method. Most of those were relaxed by a learned potential and then loosely by DFT, which in a few left the potential's cell as it was.", "In our tests the cohesive energies of 22 transition metals missed by 0.4 eV per atom on average, and a compound carries its elements' errors in proportion.", "A label such as Te1 counts that element's sites, in the structure's order.", "Our list of phases has no other structure of this formula, so none was compared.", "Without a U, the gap in r²SCAN+rVV10 of a compound with moments on an open d shell can be several times too narrow.", "r²SCAN+rVV10 can choose the wrong magnetic order, or give one to a crystal that really has none."], "structure": {"cell": {"a": 4.37, "b": 14.768, "c": 11.13}, "sites": [["Ba", "4c", 0, 0.244, 0.25], ["Zn", "4c", 0, 0.534, 0.25], ["Mn", "4a", 0, 0, 0], ["Te", "4c", 0, 0.9295, 0.25], ["Te", "8f", 0, 0.3691, 0.5526]], "relaxed_in": "r²SCAN+rVV10", "before_relaxation": {"source": "a calculated one from the Open Quantum Materials Database", "space_group": "Cmcm", "cell": {"a": 4.384, "b": 14.992, "c": 11.152}, "sites": [["Ba", "4c", 0, 0.2429, 0.25], ["Zn", "4c", 0, 0.5342, 0.25], ["Mn", "4a", 0, 0, 0], ["Te", "4c", 0, 0.9293, 0.25], ["Te", "8f", 0, 0.3704, 0.5505]]}}, "values": {"formation_energy_eV_per_atom": -1.02, "energy_above_hull_meV_per_atom": 61, "cohesive_energy_eV_per_atom": 3.5, "band_gap_eV": 1.17, "gap_is_direct": true, "least_direct_gap_eV": 1.17, "density_g_per_cm3": 5.92, "volume_Å3_per_atom": 29.93, "magnetic_order": "antiferromagnetic", "kind_of_order_is_decided_in_this_method": true, "net_moment_μB_per_formula_unit": 0.0, "formation_energy_with_spin_orbit_eV_per_atom": -1.012, "band_gap_with_spin_orbit_eV": 1.1, "dimensions_of_bonding": 3, "is_polar": false, "nearest_neighbours_Å": {"Zn–Te": 2.62, "Mn–Te": 2.97, "Ba–Te": 3.5}, "neighbours": {"Ba": "8 Te (2 at 3.50, 4 at 3.52 and 2 at 3.84 Å) and 2 Zn at 3.79 Å", "Zn": "4 Te (2 at 2.62 and 2 at 2.67 Å) [ZnTe₄ tetrahedron]", "Mn": "6 Te (2 at 2.97 and 4 at 2.98 Å) [MnTe₆ octahedron, angles 85 to 95°]", "Te1": "2 Zn at 2.67 Å (110° apart), 2 Mn at 2.97 Å and 2 Ba at 3.50 Å", "Te2": "1 Zn at 2.62 Å, 2 Mn at 2.98 Å and 3 Ba (2 at 3.52 and 1 at 3.84 Å)"}, "shortest_distances_of_other_pairs_Å": {"Zn–Mn": 3.57}, "lowest_mixture_of_other_formulas": [{"formula": "Ba2MnTe3", "space_group": "Pnma", "share_of_atoms": 0.5, "formation_energy_eV_per_atom": -1.617, "structure_is_from": "the Materials Project"}, {"formula": "ZnTe", "space_group": "F-43m", "share_of_atoms": 0.333, "formation_energy_eV_per_atom": -0.534, "structure_is_from": "the Materials Project"}, {"formula": "MnTe", "space_group": "P4/nmm", "share_of_atoms": 0.167, "formation_energy_eV_per_atom": -0.568, "structure_is_from": "our own calculations"}], "energy_above_that_mixture_meV_per_atom": 61}, "notes_on_the_results": {"notes": ["Through its 8 Te, Ba shares faces with 2 Ba, edges with 4 Ba, 3 Zn and 6 Mn, and corners with 4 Zn and 4 Mn. Through its 4 Te, Zn shares edges with 3 Ba and 4 Mn, and corners with 4 Ba and 2 Zn (Zn–Te–Zn 110°). Through its 6 Te, Mn shares edges with 6 Ba, 4 Zn and 2 Mn, and corners with 4 Ba and 2 Mn (Mn–Te–Mn 139°).", "The formation energy is relative to bcc Ba, hcp Zn, antiferromagnetic δ-Mn (lower in r²SCAN+rVV10 than its usual form) and trigonal Te.", "The MnTe in the mixture lies 12 meV per atom below its usual form, which is in space group P6_3/mmc (COD 1537607).", "The band gap is direct, at the zone-boundary point k = (0, 1, 0). Here k is in the reciprocal axes of the conventional cell."], "on_the_method": {"known_error": "On compounds with a large volume per atom in our tests, it missed measured formation enthalpies by 0.06 eV per atom and volumes by 1.7% on average. Its competing phases and elements may have used any of our builds. Put on one zero, their energies agreed within 0.13 meV per atom in nine of ten, but about one magnetic run in fifty ended in another state."}}, "run_times": {"relaxation_and_ground_state": ["The learned potential PET-OMat, first guess at the structure, which DFT may not use (12 atoms): 9 s on 4 vCPUs (AMD EPYC).", "r²SCAN+rVV10 single point (12 atoms, 24 k-points, spin-polarised): 19 s on 4 vCPUs (AMD EPYC).", "r²SCAN+rVV10 single point, 14 runs (spin-polarised): from 7 s (12 atoms, 81 k-points, light settings) to 21 s (24 atoms, 40 k-points, light settings) on 16 vCPUs (AMD EPYC), summing to 3.2 min.", "r²SCAN+rVV10 relaxation (12 atoms, 81 k-points, spin-polarised, 6 steps): 17 s on 16 vCPUs (AMD EPYC).", "r²SCAN+rVV10 single point with band energies, 3 runs (12 atoms, spin-polarised): from 14 s (120 k-points, bands at 11 k-points) to 21 s (120 k-points, bands at 62 k-points) on 16 vCPUs (AMD EPYC), summing to 49 s.", "r²SCAN+rVV10+SOC single point with band energies (12 atoms, 24 k-points, bands at 10 k-points): 21 s on 16 vCPUs (AMD EPYC).", "Together these used 77 vCPU-minutes."]}}